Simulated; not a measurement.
{"formula": "NdRh3B", "space_group": "Pm-3m", "property": "relaxed structure and formation energy", "method": {"name": "r²SCAN", "program": "our DFT code", "known_error": "On compounds of trivalent lanthanides with 4f in the core in our tests, it missed measured volumes by 1.5% and five formation enthalpies by 0.1 eV per atom on average."}, "notes": ["A learned potential took the relaxation's first steps, and DFT finished it. No distortion of lower symmetry was looked for, except any that an order of spins or orbitals brings, so the crystal may be unstable against one.", "The hull is built from a list of measured and predicted phases of these elements, in the same method. Most of those were relaxed by a learned potential and then loosely by DFT, which in a few left the potential's cell as it was.", "The states at the Fermi level are averaged over about 0.1 eV.", "The formation energy is relative to double hcp Nd, fcc Rh and α-rhombohedral B.", "Our list of phases has no other structure of this formula, so none was compared.", "Nd is calculated as trivalent, with its 4f electrons held in the core, so their moment and levels are left out. Its PAW file is pslibrary's, regenerated with an added f projector that was set by agreement with VASP.", "Holding 4f in the core leaves false steps in formation energy from one lanthanide to the next. The energy above the hull mostly cancels these steps. A frozen 4f shell overstates the lanthanides' contraction. In our r²SCAN tests against measured cells, insulators' volumes were typically 2% too large with Pr or Nd and 1 to 2% too small with Dy to Tm, against 0.5% too large with Y, La or Lu."], "caution": "Some of these results are doubtful; see the notes after them.", "structure": {"cell": {"a": 4.23}, "sites": [["Nd", "1a", 0, 0, 0], ["Rh", "3c", 0, 0.5, 0.5], ["B", "1b", 0.5, 0.5, 0.5]], "relaxed_in": "r²SCAN", "before_relaxation": {"source": "a measured one from the Crystallography Open Database", "space_group": "Pm-3m", "cell": {"a": 4.21}, "sites": [["Nd", "1a", 0, 0, 0], ["Rh", "3c", 0, 0.5, 0.5], ["B", "1b", 0.5, 0.5, 0.5]]}}, "values": {"formation_energy_eV_per_atom": -0.747, "energy_above_hull_meV_per_atom": 0, "band_gap_eV": 0.0, "states_at_fermi_level_per_eV_per_atom": 0.55, "unenhanced_sommerfeld_coefficient_mJ_per_K2_per_mol_of_atoms": 1.29, "density_g_per_cm3": 10.18, "volume_Å3_per_atom": 15.13, "magnetic_order_without_4f_moments": "ferromagnetic", "kind_of_order_is_decided_in_this_method": false, "net_moment_without_4f_moments_μB_per_formula_unit": 0.62, "dimensions_of_bonding": 3, "is_polar": false, "nearest_neighbours_Å": {"Rh–B": 2.11, "Nd–Rh": 2.99}, "neighbours": {"Nd": "12 Rh at 2.99 Å [cuboctahedron]", "Rh": "2 B at 2.11 Å (180° apart), 4 Nd at 2.99 Å and 8 Rh at 2.99 Å", "B": "6 Rh at 2.11 Å [BRh₆ octahedron]"}, "lowest_mixture_of_other_formulas": [{"formula": "Nd5Rh15B4", "space_group": "P4/mmm", "share_of_atoms": 0.686, "formation_energy_eV_per_atom": -0.683, "structure_is_by_analogy": true}, {"formula": "Nd2Rh5B2", "space_group": "R-3m", "share_of_atoms": 0.193, "formation_energy_eV_per_atom": -0.762, "structure_is_by_analogy": true}, {"formula": "Nd2Rh9B6", "space_group": "P6/mmm", "share_of_atoms": 0.121, "formation_energy_eV_per_atom": -0.694, "structure_is_by_analogy": true}], "energy_above_that_mixture_meV_per_atom": -47}, "measured": ["Measured at an unlisted temperature: a = 4.210 Å (Journal of Magnetism and Magnetic Materials 47, 561, 1985; COD 1511263). The relaxed volume is 1.4% larger.", "The measured Weiss temperature is 3 K, from the magnetic susceptibility, on a polycrystal (Joshi et al., arXiv:0909.0460, 2009). The calculation holds the 4f electrons of Nd in the core, and so leaves out their moments.", "The measured effective moment of the f ion is 3.62 μB, from a Curie–Weiss fit, on a polycrystal (Joshi et al., arXiv:0909.0460, 2009).", "Measured: volume 14.92 Å³/atom (diffraction)."], "notes_on_the_results": {"notes": ["The relaxed crystal is itself among the listed phases, one from the Materials Project, and the Materials Project or the COD lists a sample in its space group.", "The magnetic order is undecided, since the lowest states are too close to rank with confidence. DFT often gives a metal weak moments, outside its 4f shells, that the real one lacks, so this one's may not be real."]}, "run_times": {"relaxation_and_ground_state": ["Our DFT code, r²SCAN single point, 21 runs: from 2 s (5 atoms, 686 k-points, light settings) to 44 s (10 atoms, 432 k-points, spin-polarised, light settings) on 4 vCPUs, summing to 6.1 min.", "Our DFT code, r²SCAN relaxation (5 atoms, 500 k-points, 4 steps): 9 s on 4 vCPUs (Intel Xeon).", "Our DFT code, r²SCAN single point with band energies (5 atoms, 1,372 k-points, bands at 118 k-points, spin-polarised): 12 s on 4 vCPUs (AMD EPYC).", "Together these used 26 vCPU-minutes."]}}